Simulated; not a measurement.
{"formula": "KCuF3", "space_group": "P4/mbm", "property": "orbital make-up of the electronic states", "method": {"name": "r²SCAN+U (U = 3 eV on Cu), with Löwdin's projections of the states", "program": "our DFT code", "known_error": "In our tests on eleven compounds of Cr to Ni, VASP's U, which acts on other orbitals than our DFT code's, gave the d states 1 to 9 points more of the valence edge, in one made the lowest empty state another band's, and moved the d states' centre up by up to 0.4 eV and the anion's p down by up to 0.6 in the five where those were compared, while another choice of orbitals often changes a share by 10 to 60% of itself."}, "notes": ["Our DFT code projects the states on free atoms' orbitals, made orthogonal by Löwdin's method, and our own script averages over energy, so counts and shares are approximate.", "A shell's centre is the mean energy of the middle 80% of its filled states, over all its element's atoms, and its marks are the means around their 10% and 90% points. Its count includes its share of the bonds, so a formally empty shell has one too.", "What a shell has below the lowest energy that is counted, as in the 2s bands of N, O and F, is left out, so its count can be short.", "Energies are from the valence-band top, and states are counted down to −12 eV, or −17 for K 3p. A shell may have gaps between its marks, so its centre is a mean and needn't be a level. Weight in a distant band can pull a mark far out, and the centre too.", "The U lowers the filled states of the shell that it acts on and raises the empty ones, so these figures depend on its size.", "The shares of the highest filled and the lowest empty state are means over any states that are degenerate with them. Those within 0.3 eV can differ, since a flatter band nearby can outweigh that state.", "The rest of the states lies in shells that aren't named, such as most elements' outer s, or in no orbital, as between the atoms. Most metals' empty p shells aren't projected on, so their neighbours' counts and shares take in part of that weight.", "The remaining notes are on the crystal's structure and ground state.", "In our tests on five chlorides and bromides, the gap in r²SCAN with a U was up to 1.5 eV too narrow. We have tested no fluoride, whose gap may be several eV too narrow.", "r²SCAN+U can choose the wrong magnetic order, or give one to a crystal that really has none."], "caution": "The crystal's structure or ground state is in some doubt; see the notes after the results.", "values": {"filled_shells": {"K 3p": {"electrons_per_atom": 6.0, "centre_eV": -10.8, "lower_mark_eV": -10.9, "upper_mark_eV": -10.7}, "Cu 3d": {"electrons_per_atom": 9.1, "centre_eV": -2.82, "lower_mark_eV": -5.1, "upper_mark_eV": -0.9}, "F 2p": {"electrons_per_atom": 5.8, "centre_eV": -2.81, "lower_mark_eV": -4.9, "upper_mark_eV": -1.4}}, "shares_within_0.3_eV_of_the_valence_band_top_percent": {"Cu 3d": 57, "F 2p": 39, "the rest": 4}, "shares_within_0.3_eV_of_the_conduction_band_bottom_percent": {"Cu 3d": 78, "F 2p": 18, "the rest": 4}, "shares_of_the_highest_filled_state_percent": {"F 2p": 55, "Cu 3d": 42, "the rest": 3}, "shares_of_the_lowest_empty_state_percent": {"Cu 3d": 80, "F 2p": 16, "the rest": 4}}, "structure": {"cell": {"a": 5.823, "c": 3.928}, "sites": [["K", "2a", 0, 0, 0], ["Cu", "2c", 0, 0.5, 0.5], ["F", "2d", 0, 0.5, 0], ["F", "4h", 0.2288, 0.7288, 0.5]], "relaxed_in": "r²SCAN+U (U = 3 eV on Cu)", "starting_structure": "a calculated one from the Materials Project"}, "ground_state": {"method": "r²SCAN+U", "program": "our DFT code", "energy_above_hull_meV_per_atom": 0, "magnetic_order": "antiferromagnetic"}, "notes_on_the_results": {"notes": ["The highest energy at which K 3p holds most of the states is −10.65 eV, and the next band begins 4.35 eV above that.", "The remaining notes are on the crystal's structure and ground state.", "The electrons with a U may settle in several states, and this is the lowest that a search found in this cell."]}, "run_times": {"this_property": ["Our DFT code, r²SCAN+U single point with density of states (20 atoms, 100 k-points, 700-point k-mesh for the density of states, spin-polarised): 32 s on 16 vCPUs (AMD EPYC)."]}}